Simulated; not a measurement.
{"formula": "BaAs2O6", "space_group": "C2/c", "property": "point defect", "of": {"defect": "Cr on As's site", "site": ["As", "4e", 0, 0.6878, 0.25]}, "method": {"name": "HSE06 supercell at one k-point, with the atoms held where r²SCAN left them after a search in PBEsol, and corrected for its size", "program": "VASP 6.6.1, with our DFT code for the band gap and the permittivities, and pydefect 0.10.1 for the correction", "known_error": "Twelve levels of V to Ni in five semiconductors, none an oxide or halide, lay 0.2 eV too near the valence band on average and up to 0.75."}, "notes": ["VASP then ran HSE06 on five of the defect's structures and on the perfect cell, with the atoms held. Those are the states that were stable in r²SCAN or might become so, with any other spin that lay lowest in PBEsol but that neither of the two could hold, and the hybrid hasn't tested any other charge. The valence-band top is the perfect cell's highest level, moved by r²SCAN's step from its k-point to the true top, and the gap of 5.0 eV is HSE06's by our DFT code.", "Only the nearest neighbours are listed, so longer bonds may be left out.", "The remaining notes are on the crystal's structure and ground state.", "A real form can lie above another if it is made at high pressure or temperature. DFT can also misrank two forms, as r²SCAN puts rutile above anatase, and hcp Co above bcc.", "The gap in r²SCAN is typically 20 to 30% too narrow, by our tests."], "caution": "Some of these results are doubtful; see the notes after them.", "values": {"host_band_gap_eV": 5.0, "stable_charges": [1, 0, -1, -2, -3], "transition_levels": [{"charges": "+1/0", "above_valence_band_eV": 1.2, "below_conduction_band_eV": 3.8}, {"charges": "0/-1", "above_valence_band_eV": 2.92, "below_conduction_band_eV": 2.08}, {"charges": "-1/-2", "above_valence_band_eV": 3.46, "below_conduction_band_eV": 1.54}, {"charges": "-2/-3", "above_valence_band_eV": 4.85, "below_conduction_band_eV": 0.15}]}, "structure": {"cell": {"a": 7.358, "b": 17.848, "c": 4.991, "beta": 128.47}, "sites": [["Ba", "4e", 0, 0.1442, 0.25], ["As", "4e", 0, 0.5344, 0.25], ["As", "4e", 0, 0.6878, 0.25], ["O", "8f", 0.1443, 0.2678, 0.6459], ["O", "8f", 0.1776, 0.4695, 0.6059], ["O", "8f", 0.1834, 0.3844, 0.0374]], "relaxed_in": "r²SCAN", "starting_structure": "a calculated one from the Materials Project"}, "ground_state": {"method": "r²SCAN", "program": "our DFT code", "energy_above_hull_meV_per_atom": 10, "magnetic_order": "none"}, "notes_on_the_results": {"notes": ["Charges from +1 to −3 were calculated, in a supercell of 72 atoms whose images lie 9.8 Å apart. There, at one mean-value k-point, away from Γ, VASP relaxed 32 defect structures with PBEsol, and then, with r²SCAN, the best at each charge that the defect held. A relaxation stops, often at its first step in the second functional, once it is predicted to gain under 4 meV more in the first or 8 meV in the second, and that gain is counted. One that runs out of steps may have up to 50 meV left. The size correction (after Kumagai and Oba) uses a static permittivity of 9.1 to 10.0 by axis. Of two sites it is on the one that is lowest at a charge of +1, by 1.28 eV in PBEsol. Its other charges were started only there, and on another site its levels may differ.", "As the Fermi level rises through the gap, the defect's charge goes from +1 to 0, then −1, then −2, then −3. (+1/0) lies 1.20 eV above the valence-band top and 3.80 eV below the conduction-band bottom. (0/−1) lies 2.92 eV above the valence-band top and 2.08 eV below the conduction-band bottom. (−1/−2) lies 3.46 eV above the valence-band top and 1.54 eV below the conduction-band bottom. (−2/−3) lies 4.85 eV above the valence-band top and 0.15 eV below the conduction-band bottom.", "Counting from the valence-band top, the study from r²SCAN's energies, in the same gap, has (+1/0) at 1.69 eV; (0/−1) at 3.24 eV; (−1/−2) at 3.83 eV; (−2/−3) at 4.72 eV.", "At a charge of +1, it has 4 O at 1.60 to 1.78 Å, where As had 4 O at 1.65 to 1.77 Å. At a charge of 0, with one unpaired electron and 84% of the atoms' spin on one Cr, it has 4 O at 1.63 to 1.82 Å, where As had 4 O at 1.65 to 1.77 Å. At a charge of −1, with two unpaired electrons and 91% of the atoms' spin on one Cr, it has 4 O at 1.74 to 1.94 Å, where As had 4 O at 1.65 to 1.77 Å, and lies 0.4 Å off the site. At a charge of −2, with three unpaired electrons and 96% of the atoms' spin on one Cr, it has 5 O at 1.87 to 2.11 Å, where As had 4 O at 1.65 to 1.77 Å, and lies 0.5 Å off the site. At a charge of −3, with four unpaired electrons and 72% of the atoms' spin on one Cr, it has 5 O at 1.87 to 2.09 Å, where As had 4 O at 1.65 to 1.77 Å, and lies 0.5 Å off the site.", "At a charge of +1, HSE06 leaves a force of 0.8 eV/Å, net of any in the perfect cell, on an atom, so that state might gain up to some tenths of an eV by relaxing.", "Where Cr has a partly filled d or f shell, its levels are less sure, since its structures and spins come from semilocal functionals, and a hybrid too can misplace such a shell. That near the conduction-band bottom, and at so high a charge, (−2/−3) may not lie in the gap at all, given the error of the correction for the cell's size.", "In the study in r²SCAN, the last electron at a charge of −3 is bound hardly more deeply, if at all, than one that traps itself in the perfect crystal, which gains 0.84 eV with its self-interaction avoided. So it may belong or pass to the host, and that charge may not be stable. HSE06 often makes so wide a gap too narrow, by a few tenths of an eV or, in the widest, by over 2 eV, so levels may lie further from one edge or both than is given, and one just inside the true gap may be missed.", "The remaining notes are on the crystal's structure and ground state.", "The crystal lies 10 meV per atom above another structure of this formula, one built by analogy with a form of SrAs₂O₆, in space group P6_3/mcm."]}, "run_times": {"this_property": ["Our DFT code, r²SCAN single point (18 atoms, 36 k-points): 9 s on 4 vCPUs (AMD EPYC).", "Our DFT code, HSE06 single point (18 atoms, 24 k-points): 38 s on 16 vCPUs (AMD EPYC).", "Our DFT code, r²SCAN single point with band energies (18 atoms, 72 k-points, bands at 4 k-points): 16 s on 4 vCPUs (AMD EPYC).", "Our DFT code, r²SCAN DFPT Γ-point phonons, permittivity and Born charges with their ground state (18 atoms, 36 k-points, further k-points of its own for the field's response): 40 s on 16 vCPUs (AMD EPYC).", "pydefect, finite-size charge corrections, 37 runs: 2 to 4 s each on 4 vCPUs, summing to 88 s.", "Its runs, timed or not, include those on the perfect crystal, and the semilocal search for the defect's structures."]}}